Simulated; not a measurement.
{"formula": "Cs2FeTe2", "space_group": "Ibam", "property": "magnetic ground state among collinear orders", "method": {"name": "r²SCAN+rVV10", "program": "dft", "known_error": "On insulators without a U in our tests, it told rightly whether a magnet has a net moment or is an antiferromagnet in 124 of 135, missed measured ordered moments by 0.4 μB on average, and gave an order to 9 of 22 that really have none. Its competing phases and elements may have used any of our builds. Put on one zero, their energies agreed within 0.13 meV per atom in nine of ten, but about one magnetic run in fifty ended in another state."}, "notes": ["The moments are spins alone, and a site's is that within a sphere whose radius is about 0.4 of its atom's shortest bond.", "The values with spin–orbit coupling rest on a further run, with no atom moved and the spins started along c. All the others leave it out.", "r²SCAN's large moments can open a gap in a chalcogenide or pnictide of Fe, Co or Ni that is really a metal, as FeSe is, though a real gap may also be over twice as wide.", "r²SCAN puts the magnetic metals Cr, Fe and Co too low in energy beside many of their compounds, so this crystal's energy above the hull may be too high."], "caution": "Some of these results are doubtful; see the notes after them.", "structure": {"cell": {"a": 7.88, "b": 15.179, "c": 6.908}, "sites": [["Cs", "8j", 0.1684, 0.3537, 0], ["Fe", "4a", 0, 0, 0.25], ["Te", "8j", 0.1777, 0.0977, 0]], "relaxed_in": "r²SCAN+rVV10", "starting_structure": "a calculated one from the Open Quantum Materials Database"}, "values": {"magnetic_order": "antiferromagnetic", "kind_of_order_is_decided_in_this_method": false, "net_moment_μB_per_formula_unit": 0.0, "site_moments_μB": {"Fe": [3.4, -3.4], "Te": [0.09, -0.09]}, "with_spin_orbit": {"sizes_of_spin_moments_μB": {"Fe": 3.39}}, "without_it_on_the_same_k_points": {"sizes_of_spin_moments_μB": {"Fe": 3.4}}, "list_of_orders": [{"order": "the ground state's order (spins opposed in none of the Fe–Fe pairs at 3.45 Å, none at 7.88 Å and all at 8.55 Å)", "energy_meV_per_magnetic_atom": -0.6}, {"order": "spins opposed in none of the Fe–Fe pairs at 3.45 Å, all at 7.88 Å and half at 8.55 Å", "energy_meV_per_magnetic_atom": -0.2}, {"order": "parallel spins", "energy_meV_per_magnetic_atom": 0}, {"order": "spins opposed in half of the Fe–Fe pairs at 3.45 Å, none at 7.88 Å and none at 8.55 Å", "energy_meV_per_magnetic_atom": 130}, {"order": "spins opposed in all of the Fe–Fe pairs at 3.45 Å, none at 7.88 Å and none at 8.55 Å", "energy_meV_per_magnetic_atom": 131}]}, "ground_state": {"method": "r²SCAN+rVV10", "program": "dft", "energy_above_hull_meV_per_atom": 40}, "notes_on_the_results": {"notes": ["By their coarse meshes of k-points, the list's energies can be several meV off.", "The magnetic order is undecided, since the lowest states are too close to rank with confidence. One of them has a net moment of 4.0 μB per formula unit, and the values are for another. Spins are parallel out to 7.88 Å, and opposed in all of the Fe–Fe pairs at 8.55 Å and in none at 8.60 Å. The spins form alternating (010) layers, 7.6 Å apart.", "This is the lowest state found from ten collinear starts. The list's distances and energies, per Fe, are from rougher runs with fewer k-points, on the structure relaxed from parallel spins. With the full k-points, and relaxed only where that promised a gain, this state lies 0.5 meV per Fe below parallel spins. Relaxing this order promised next to no gain, so its structure is the one to which the parallel start relaxed. The list leaves out further states, from +130 up."]}}